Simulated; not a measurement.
{"case": "Sb in place of N at the interface of Al₀.₂₅Ga₀.₇₅N on GaN(0001)", "method": "The results below are calculated by density functional theory, and not measured. Each follows the name of its functional. The learned potential PET-MAD relaxed 94 starting structures. From its lowest, r²SCAN in our DFT code (PAW, 500 eV, Gaussian smearing of 0.1 eV) relaxed 9 to 0.02 eV/Å on a shifted 4×4 k-mesh, and gave the listed sites' values on 8×8. The cell keeps the clean superlattice's size. HSE06, also in our DFT code, ran on the whole cell at r²SCAN's structures. Its value is its difference from r²SCAN on 4×4, added to r²SCAN's. Taking that on 3×3 instead moves the energies and shifts that are given by up to 0.01 eV. Band edges are the bulk crystal's in the same functional, placed in the cell by the potential at its atoms. For the lower density, only each region's lowest site, and any undistorted rival of a distorted one, were relaxed again by r²SCAN in a wider cell, with spin where they had it and values on 3×3. The meshes leave a change of under about 0.03 eV between the densities unresolved. A site has spin only where a moment is given. Nothing has spin–orbit coupling.", "check_against_measurements": "Eight partition energies, of B, P and As between Si or Ge and SiGe and of Be and Zn at junctions on GaAs and InP, were compared with values worked out from measured concentrations, after scaling to the measured alloy where that differed. r²SCAN had the preferred side right in all eight and missed them by 0.05 eV (root mean square), and HSE06 by 0.07 eV, against 0.12 eV for guessing no preference. Arsenic was tested only against Ge, and the values on Si are means over two ordered alloys, of which that with 25% Ge gave P no preference. No measurement tested the segregation energies to the interface itself, the shifts, the offsets, any interstitial, any other dopant or host, or any other sort of junction.", "numerical_checks": "In 13 cases at such junctions, r²SCAN single points in VASP came within 0.02 eV of our DFT code's for one segregation energy each and any shift, and a finer k-mesh moved those by up to 0.02 eV. A longer search found no lower site for that energy. In eight more, with Li, Na, Cu, Br, Tl, Pb, Sc and Cd, r²SCAN in VASP came within 0.03 eV.", "limits": "This is one ordered interface at 0 K, with one dopant atom in each cell. It has no steps, dislocations, vacancies, clusters or second phases, which can dominate a real sample, and nothing tests whether so much of the dopant would dissolve.", "interface": "Calculated figures here are r²SCAN's, unless another method is named. The cell is a coherent (0001) superlattice of 23 Å of GaN and 23 Å of Al₀.₂₅Ga₀.₇₅N, in the wurtzite structure, at r²SCAN's lattice constant of GaN (a = 3.183 Å). The Al₀.₂₅Ga₀.₇₅N is stretched by 0.7% in the plane. The Al₀.₂₅Ga₀.₇₅N is an ordered stand-in for the random alloy, in which every N has one Al and three Ga neighbours. The two interfaces have opposite polarisation charges, and the doped one, in the cell's middle, has the Al₀.₂₅Ga₀.₇₅N on the Ga-polar face. In the clean cell no carriers screen those charges, so an electron's energy changes by −0.09 eV/nm upwards through the GaN and by +0.09 through the Al₀.₂₅Ga₀.₇₅N. These fields depend on the layers' thicknesses, and a dopant's carriers can screen them. The atoms and the period were relaxed in r²SCAN from the ideal lattice's sites. No intermixed or stepped interface was tried, and there are no dislocations.", "definitions": "The segregation energy is that of the cell with Sb on the lowest site found at the interface, less that with it on the lowest found in one side's interior, both in place of N. It is negative where the dopant prefers the interface, which reaches from about 4.4 Å under the boundary to 2.6 Å over it. The boundary is the height at which GaN, below, meets Al₀.₂₅Ga₀.₇₅N. The energies in sites count from that lowest site at the interface. Every cell is neutral and has one dopant, so in an interior too the dopants form a sheet. Its carriers can pass to the other side, 1 to 2 nm away, so that reference isn't a bulk crystal's at a set Fermi level. The shift is the rise that the dopant gives to the bands of Al₀.₂₅Ga₀.₇₅N against those of GaN, from the electrostatic potential at each side's deep atoms, followed along its slope to the boundary. Only one of the cell's two interfaces is doped. An offset is the edge of Al₀.₂₅Ga₀.₇₅N less that of GaN. It wasn't tried in place of Ga or Al or as an interstitial, where it may lie lower.", "dopant_density_in_1e14_per_cm2": 2.85, "segregation_energy_eV": {"from the interior of GaN": {"r2SCAN": -0.03, "HSE06": -0.03}, "from the interior of Al₀.₂₅Ga₀.₇₅N": {"r2SCAN": -0.48, "HSE06": -0.43}}, "band_offset_shift_eV": {"r2SCAN": -0.14, "HSE06": -0.16}, "lowest_site_at_the_interface": {"relaxed_in": "r2SCAN", "place": "the fourth atomic layer of GaN", "sort": "in place of N", "height_over_the_boundary_A": -4.4, "neighbours": "4 Ga at 2.32 to 2.36 Å", "replaces_atom": 59}, "partition_energy_eV": {"inside Al₀.₂₅Ga₀.₇₅N less inside GaN": {"r2SCAN": 0.46, "HSE06": 0.4}}, "band_offsets_eV": {"r2SCAN": {"clean": {"valence": -0.21, "conduction": 0.32}, "doped": {"valence": -0.35, "conduction": 0.18}}, "HSE06": {"clean": {"valence": -0.21, "conduction": 0.3}, "doped": {"valence": -0.37, "conduction": 0.14}}}, "at_a_lower_density_in_r2SCAN": {"dopant_density_in_1e14_per_cm2": 0.71, "segregation_energy_eV": {"from the interior of GaN": -0.03, "from the interior of Al₀.₂₅Ga₀.₇₅N": -0.41}, "band_offset_shift_eV": -0.07, "neighbours_at_the_interface": "4 Ga at 2.37 to 2.38 Å"}, "sites": [{"relaxed_in": "r2SCAN", "place": "the interior of GaN", "sort": "in place of N", "height_over_the_boundary_A": -12.2, "neighbours": "4 Ga at 2.32 to 2.36 Å", "replaces_atom": 33, "counts_as_the_interface": false, "energy_eV": {"r2SCAN": 0.03, "HSE06": 0.03}}, {"relaxed_in": "r2SCAN", "place": "the sixth atomic layer of GaN", "sort": "in place of N", "height_over_the_boundary_A": -7.0, "neighbours": "4 Ga at 2.32 to 2.36 Å", "replaces_atom": 49, "counts_as_the_interface": false, "energy_eV": {"r2SCAN": 0.03}}, {"relaxed_in": "r2SCAN", "place": "the fourth atomic layer of GaN", "sort": "in place of N", "height_over_the_boundary_A": -4.4, "neighbours": "4 Ga at 2.32 to 2.36 Å", "replaces_atom": 59, "counts_as_the_interface": true, "energy_eV": {"r2SCAN": 0.0, "HSE06": 0.0}, "band_offset_shift_eV": {"r2SCAN": -0.14, "HSE06": -0.16}}, {"relaxed_in": "r2SCAN", "place": "the second atomic layer of GaN", "sort": "in place of N", "height_over_the_boundary_A": -1.9, "neighbours": "4 Ga at 2.32 to 2.36 Å", "replaces_atom": 67, "counts_as_the_interface": true, "energy_eV": {"r2SCAN": 0.05}, "band_offset_shift_eV": {"r2SCAN": -0.1}}, {"relaxed_in": "r2SCAN", "place": "the second atomic layer of GaN", "sort": "in place of N", "height_over_the_boundary_A": -1.9, "neighbours": "4 Ga at 2.32 to 2.36 Å", "replaces_atom": 65, "counts_as_the_interface": true, "energy_eV": {"r2SCAN": 0.02, "HSE06": 0.02}, "band_offset_shift_eV": {"r2SCAN": -0.11, "HSE06": -0.13}}, {"relaxed_in": "r2SCAN", "place": "the first atomic layer of Al₀.₂₅Ga₀.₇₅N", "sort": "in place of N", "height_over_the_boundary_A": 0.7, "neighbours": "4 Ga at 2.32 to 2.36 Å", "replaces_atom": 75, "counts_as_the_interface": true, "energy_eV": {"r2SCAN": 0.16}, "band_offset_shift_eV": {"r2SCAN": -0.12}}, {"relaxed_in": "r2SCAN", "place": "the interior of Al₀.₂₅Ga₀.₇₅N", "sort": "in place of N", "height_over_the_boundary_A": 10.9, "neighbours": "3 Ga at 2.32 Å and 1 Al at 2.38 Å", "replaces_atom": 107, "counts_as_the_interface": false, "energy_eV": {"r2SCAN": 0.5}}, {"relaxed_in": "r2SCAN", "place": "the interior of Al₀.₂₅Ga₀.₇₅N", "sort": "in place of N", "height_over_the_boundary_A": 11.0, "neighbours": "3 Ga at 2.31 to 2.36 Å and 1 Al at 2.33 Å", "replaces_atom": 105, "counts_as_the_interface": false, "energy_eV": {"r2SCAN": 0.48, "HSE06": 0.43}}], "change_in_an_electrons_potential_energy": {"about": "In r²SCAN, with the dopant on that lowest site: the median over the other atoms in slices of 4 Å, against the deep atoms of GaN.", "height_over_the_boundary_A": [-22, -18, -14, -10, -6, -2, 2, 6, 10, 14, 18, 22], "eV": [-0.02, -0.01, -0.01, 0.01, 0.2, -0.1, -0.09, -0.07, -0.05, -0.04, -0.03, -0.02]}, "structures": {"about": "Cartesian positions in Å, both relaxed in r²SCAN. The doped one has the lowest site at the interface, and began from PET-MAD's relaxed structure. Atoms count from 1.", "cell": [[6.3656, 0.0, 0.0], [-3.1828, 5.5127, 0.0], [0.0, 0.0, 46.383]], "boundary_z": 23.05, "clean": ["N -0.001 1.840 0.713", "N -1.591 4.593 0.712", "N 3.182 1.838 0.668", "N 1.589 4.593 0.713", "Ga 1.595 0.922 1.338", "Ga 4.768 0.922 1.338", "Ga -0.001 3.675 1.350", "Ga 3.181 3.670 1.338", "N 1.592 0.920 3.293", "N 4.771 0.920 3.293", "N -0.001 3.675 3.301", "N 3.181 3.673 3.293", "Ga -0.001 1.837 3.931", "Ga -1.594 4.595 3.931", "Ga 3.181 1.838 3.934", "Ga 1.591 4.595 3.931", "N -0.001 1.837 5.886", "N -1.593 4.594 5.886", "N 3.181 1.838 5.888", "N 1.591 4.594 5.886", "Ga 1.590 0.919 6.523", "Ga 4.773 0.919 6.524", "Ga -0.001 3.675 6.521", "Ga 3.181 3.676 6.523", "N 1.590 0.919 8.478", "N 4.773 0.919 8.478", "N -0.002 3.675 8.477", "N 3.181 3.675 8.478", "Ga -0.001 1.838 9.114", "Ga -1.593 4.594 9.114", "Ga 3.181 1.838 9.114", "Ga 1.590 4.594 9.114", "N -0.001 1.838 11.069", "N -1.593 4.594 11.069", "N 3.182 1.838 11.069", "N 1.590 4.594 11.069", "Ga 1.590 0.919 11.705", "Ga 4.773 0.919 11.706", "Ga -0.002 3.675 11.706", "Ga 3.181 3.675 11.705", "N 1.590 0.919 13.660", "N 4.773 0.919 13.660", "N -0.001 3.676 13.660", "N 3.181 3.676 13.660", "Ga -0.001 1.838 14.297", "Ga -1.593 4.594 14.297", "Ga 3.182 1.838 14.297", "Ga 1.590 4.594 14.297", "N -0.001 1.838 16.252", "N -1.592 4.594 16.251", "N 3.181 1.838 16.251", "N 1.590 4.594 16.252", "Ga 1.590 0.919 16.888", "Ga 4.773 0.919 16.888", "Ga -0.001 3.676 16.890", "Ga 3.181 3.676 16.888", "N 1.590 0.919 18.842", "N 4.773 0.919 18.842", "N -0.001 3.676 18.845", "N 3.181 3.676 18.842", "Ga -0.001 1.837 19.480", "Ga -1.594 4.595 19.480", "Ga 3.181 1.838 19.478", "Ga 1.591 4.595 19.480", "N -0.001 1.835 21.436", "N -1.595 4.596 21.436", "N 3.181 1.838 21.430", "N 1.593 4.596 21.436", "Ga 1.592 0.920 22.075", "Ga 4.771 0.920 22.074", "Ga -0.001 3.675 22.064", "Ga 3.182 3.674 22.075", "N 1.621 0.937 24.034", "N 4.742 0.937 24.034", "N -0.001 3.675 24.010", "N 3.182 3.640 24.034", "Ga -0.001 1.838 24.651", "Ga -1.592 4.594 24.651", "Al 3.182 1.838 24.638", "Ga 1.590 4.594 24.651", "N 0.000 1.873 26.607", "N -1.561 4.576 26.607", "N 3.182 1.838 26.532", "N 1.560 4.576 26.607", "Ga 1.597 0.923 27.211", "Ga 4.767 0.923 27.212", "Al 0.000 3.675 27.207", "Ga 3.182 3.668 27.211", "N 1.624 0.938 29.168", "N 4.741 0.938 29.168", "N 0.000 3.675 29.098", "N 3.182 3.637 29.168", "Ga 0.000 1.844 29.773", "Ga -1.586 4.591 29.772", "Al 3.183 1.838 29.773", "Ga 1.586 4.591 29.773", "N 0.000 1.875 31.730", "N -1.559 4.575 31.729", "N 3.183 1.838 31.663", "N 1.559 4.575 31.730", "Ga 1.597 0.922 32.336", "Ga 4.769 0.922 32.336", "Al 0.000 3.675 32.334", "Ga 3.183 3.669 32.336", "N 1.624 0.938 34.292", "N 4.742 0.938 34.292", "N 0.000 3.675 34.224", "N 3.183 3.638 34.292", "Ga 0.000 1.844 34.898", "Ga -1.586 4.591 34.898", "Al 3.183 1.838 34.897", "Ga 1.586 4.591 34.898", "N 0.000 1.876 36.855", "N -1.559 4.575 36.855", "N 3.183 1.838 36.787", "N 1.559 4.575 36.855", "Ga 1.596 0.922 37.460", "Ga 4.769 0.922 37.460", "Al 0.000 3.675 37.459", "Ga 3.182 3.669 37.460", "N 1.623 0.938 39.417", "N 4.742 0.938 39.417", "N 0.000 3.676 39.350", "N 3.182 3.638 39.417", "Ga 0.000 1.844 40.023", "Ga -1.586 4.591 40.023", "Al 3.182 1.838 40.020", "Ga 1.586 4.591 40.023", "N -0.001 1.876 41.980", "N -1.559 4.575 41.980", "N 3.182 1.838 41.909", "N 1.558 4.575 41.980", "Ga 1.597 0.923 42.584", "Ga 4.767 0.923 42.584", "Al -0.001 3.675 42.585", "Ga 3.182 3.668 42.584", "N 1.625 0.939 44.540", "N 4.738 0.939 44.540", "N -0.001 3.675 44.478", "N 3.182 3.635 44.540", "Ga -0.001 1.842 45.144", "Ga -1.589 4.592 45.143", "Al 3.182 1.838 45.152", "Ga 1.587 4.592 45.144"], "doped": ["N -0.001 1.838 0.664", "N -1.591 4.592 0.664", "N 3.182 1.836 0.620", "N 1.589 4.592 0.664", "Ga 1.595 0.920 1.278", "Ga 4.768 0.920 1.278", "Ga -0.001 3.674 1.289", "Ga 3.182 3.668 1.278", "N 1.593 0.918 3.224", "N 4.771 0.918 3.224", "N -0.001 3.673 3.231", "N 3.182 3.671 3.224", "Ga -0.001 1.835 3.849", "Ga -1.593 4.592 3.849", "Ga 3.182 1.836 3.855", "Ga 1.591 4.592 3.849", "N -0.001 1.835 5.795", "N -1.592 4.592 5.795", "N 3.182 1.835 5.800", "N 1.591 4.592 5.795", "Ga 1.589 0.915 6.421", "Ga 4.776 0.915 6.421", "Ga -0.001 3.673 6.420", "Ga 3.182 3.675 6.421", "N 1.588 0.914 8.366", "N 4.777 0.914 8.366", "N 0.000 3.673 8.366", "N 3.183 3.677 8.366", "Ga 0.000 1.838 8.996", "Ga -1.589 4.590 8.996", "Ga 3.183 1.835 8.975", "Ga 1.589 4.590 8.996", "N 0.000 1.839 10.945", "N -1.588 4.590 10.945", "N 3.183 1.835 10.910", "N 1.588 4.590 10.945", "Ga 1.604 0.923 11.551", "Ga 4.762 0.923 11.551", "Ga 0.000 3.673 11.589", "Ga 3.183 3.659 11.551", "N 1.617 0.931 13.488", "N 4.750 0.931 13.488", "N 0.001 3.673 13.561", "N 3.183 3.644 13.488", "Ga 0.000 1.779 14.105", "Ga -1.640 4.620 14.105", "Ga 3.183 1.835 14.217", "Ga 1.641 4.620 14.105", "N 0.001 1.755 16.033", "N -1.660 4.632 16.032", "N 3.184 1.836 16.209", "N 1.662 4.632 16.032", "Ga 1.575 0.907 16.848", "Ga 4.792 0.907 16.848", "Ga 0.001 3.673 16.266", "Ga 3.183 3.693 16.848", "N 1.587 0.915 18.860", "N 4.782 0.915 18.860", "Sb 0.002 3.675 18.629", "N 3.184 3.681 18.860", "Ga 0.001 1.617 19.694", "Ga -1.781 4.703 19.693", "Ga 3.184 1.837 19.507", "Ga 1.783 4.704 19.694", "N 0.001 1.791 21.626", "N -1.630 4.617 21.626", "N 3.184 1.838 21.515", "N 1.633 4.617 21.627", "Ga 1.616 0.932 22.246", "Ga 4.752 0.932 22.247", "Ga 0.001 3.675 22.138", "Ga 3.184 3.648 22.247", "N 1.633 0.942 24.188", "N 4.735 0.942 24.188", "N 0.001 3.675 24.105", "N 3.184 3.629 24.188", "Ga 0.001 1.847 24.767", "Ga -1.583 4.590 24.767", "Al 3.184 1.838 24.793", "Ga 1.585 4.590 24.767", "N 0.001 1.876 26.718", "N -1.558 4.575 26.717", "N 3.183 1.838 26.668", "N 1.559 4.575 26.718", "Ga 1.595 0.921 27.316", "Ga 4.772 0.921 27.316", "Al 0.001 3.676 27.313", "Ga 3.183 3.672 27.316", "N 1.623 0.937 29.263", "N 4.743 0.937 29.264", "N 0.000 3.675 29.195", "N 3.183 3.639 29.263", "Ga 0.000 1.844 29.858", "Ga -1.586 4.591 29.858", "Al 3.183 1.838 29.855", "Ga 1.586 4.591 29.858", "N 0.000 1.876 31.805", "N -1.559 4.575 31.805", "N 3.182 1.838 31.737", "N 1.558 4.575 31.805", "Ga 1.596 0.922 32.399", "Ga 4.768 0.922 32.399", "Al 0.000 3.675 32.399", "Ga 3.182 3.669 32.399", "N 1.623 0.938 34.347", "N 4.741 0.938 34.347", "N -0.001 3.675 34.280", "N 3.182 3.638 34.346", "Ga -0.001 1.844 34.941", "Ga -1.587 4.591 34.941", "Al 3.182 1.838 34.940", "Ga 1.585 4.591 34.941", "N -0.001 1.875 36.888", "N -1.560 4.575 36.888", "N 3.182 1.837 36.822", "N 1.558 4.575 36.888", "Ga 1.595 0.922 37.483", "Ga 4.768 0.922 37.483", "Al -0.001 3.675 37.482", "Ga 3.182 3.669 37.483", "N 1.622 0.937 39.430", "N 4.741 0.937 39.430", "N -0.001 3.675 39.364", "N 3.181 3.638 39.430", "Ga -0.001 1.843 40.025", "Ga -1.587 4.590 40.025", "Al 3.181 1.837 40.022", "Ga 1.585 4.590 40.025", "N -0.001 1.875 41.973", "N -1.560 4.574 41.973", "N 3.181 1.837 41.903", "N 1.557 4.574 41.973", "Ga 1.596 0.922 42.566", "Ga 4.766 0.922 42.566", "Al -0.001 3.674 42.567", "Ga 3.181 3.667 42.566", "N 1.625 0.938 44.513", "N 4.738 0.938 44.513", "N -0.001 3.674 44.451", "N 3.181 3.634 44.513", "Ga -0.001 1.841 45.104", "Ga -1.589 4.591 45.104", "Al 3.181 1.836 45.114", "Ga 1.586 4.591 45.104"]}, "run_times": ["r²SCAN relaxation in our DFT code, 10 runs (144 atoms): 77 to 253 s each on 16 vCPUs (AMD EPYC).", "search of the dopant's sites with the learned potential PET-MAD (144 atoms): 208 s on 16 vCPUs (Intel Xeon).", "r²SCAN single point in our DFT code, 26 runs (144 atoms): 45 to 376 s each on 16 vCPUs (AMD EPYC).", "run in our DFT code that needed a larger machine (144 atoms): 211 s on 16 vCPUs (AMD EPYC).", "HSE06 single point in our DFT code (144 atoms): 93 s on 60 vCPUs (AMD EPYC).", "HSE06 single point in our DFT code, 8 runs (144 atoms): 93 to 175 s each on 32 vCPUs (AMD EPYC).", "HSE06 single point in our DFT code (144 atoms): 199 s on 16 vCPUs (AMD EPYC).", "r²SCAN relaxation in our DFT code, 4 runs (576 atoms): 227 to 821 s each on 32 vCPUs (AMD EPYC).", "r²SCAN single point in our DFT code, 4 runs (576 atoms): 335 to 949 s each on 60 vCPUs (AMD EPYC, Intel Xeon).", "r²SCAN band edges of a bulk crystal in our DFT code, 4 runs (4 to 16 atoms): 6 to 23 s each on 16 vCPUs (AMD EPYC).", "HSE06 band edges of a bulk crystal in our DFT code, 2 runs (4 to 16 atoms): 10 to 40 s each on 16 vCPUs (AMD EPYC)."]}